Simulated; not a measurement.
{"series": "Fluorite oxides with 2 Ti on cation sites, in a cell of 32 formula units, as a (111) film at -1% strain", "what_changes": "the host", "about": "These values are gathered from the members' own records, and the series may have further members that aren't given here. A pair of members is compared in the methods that have both. The methods disagree on it if two put it in opposite orders, each by more than any stated margin, and it's otherwise too close to tell if one is within that margin. Signs are counted likewise. A percentage is null where the mean size is within the margin. Agreement between methods doesn't show that they're right.", "quantities": [{"quantity": "the monoclinic (P2₁/c) phase's energy over that of the polar phase in the film's named orientation, in meV per formula unit"}, {"quantity": "the tetragonal (P4₂/nmc) phase's energy over that of the polar phase in the film's named orientation, in meV per formula unit"}, {"quantity": "the best-oriented polar phase's energy over that of the polar phase in the film's named orientation, in meV per formula unit"}, {"quantity": "the polar phase's gap, in eV", "methods_and_checks": ["DFT, from structures that the learned potential PET-MAD proposed. Each semilocal functional has its own relaxations, and any other method is a single point on those of r²SCAN+rVV10. A film is a bulk cell, strained from its own composition's stress-free polar phase. The gap counts a defect's level. The nearest checks against measurements follow. The HSE06 gap, against a film of Hf0.5Zr0.5O2: 6% too high on 1 value (mark 10%). This met our marks."], "members": [{"member": "Hf0.5Zr0.5O2"}, {"member": "HfO2"}, {"member": "ZrO2"}], "agreement": {"margin": 0.03, "all methods": {"on_each_member's_sign": {"agree": 3, "disagree": 0}, "on_each_pair's_order": {"agree": 0, "disagree": 0, "too_close_to_tell": 3}}}}, {"quantity": "the barrier to uniform reversal by the tetragonal structure, in meV per formula unit"}, {"quantity": "the barrier to uniform reversal across the cation planes, in meV per formula unit"}, {"quantity": "the barrier on the lowest free path found, in meV per formula unit"}, {"quantity": "the polarisation that reverses by the tetragonal structure, in μC/cm²", "methods_and_checks": ["DFT, from structures that the learned potential PET-MAD proposed. Each semilocal functional has its own relaxations, and any other method is a single point on those of r²SCAN+rVV10. A film is a bulk cell, strained from its own composition's stress-free polar phase. The nearest checks against measurements follow, for r²SCAN+rVV10. The polarisation by the tetragonal route, against spontaneous ones inferred from Y-doped HfO2 films: 12% off on 3 values (mark 20%). This met our marks. That polarisation, against √3 times the remanent one of (111) HfO2 films with Ce, Y or Zr: 2.1 times as large on 5 values (mark 20%); the changes are 46% off; 2 of 2 go the right way. This missed our marks. A remanent value counts only the part of a film that is polar and switches."], "members": [{"member": "Hf0.5Zr0.5O2"}, {"member": "HfO2"}, {"member": "ZrO2"}], "agreement": {"margin": 0.3, "all methods": {"on_each_member's_sign": {"agree": 3, "disagree": 0}, "on_each_pair's_order": {"agree": 0, "disagree": 0, "too_close_to_tell": 3}}}}, {"quantity": "the polarisation that reverses across the cation planes, in μC/cm²", "methods_and_checks": ["DFT, from structures that the learned potential PET-MAD proposed. Each semilocal functional has its own relaxations, and any other method is a single point on those of r²SCAN+rVV10. A film is a bulk cell, strained from its own composition's stress-free polar phase. The nearest checks against measurements follow, for r²SCAN+rVV10. The polarisation by the tetragonal route, against spontaneous ones inferred from Y-doped HfO2 films: 12% off on 3 values (mark 20%). This met our marks. That polarisation, against √3 times the remanent one of (111) HfO2 films with Ce, Y or Zr: 2.1 times as large on 5 values (mark 20%); the changes are 46% off; 2 of 2 go the right way. This missed our marks. A remanent value counts only the part of a film that is polar and switches."], "members": [{"member": "Hf0.5Zr0.5O2"}, {"member": "HfO2"}, {"member": "ZrO2"}], "agreement": {"margin": 0.3, "all methods": {"on_each_member's_sign": {"agree": 3, "disagree": 0}, "on_each_pair's_order": {"agree": 1, "disagree": 0, "too_close_to_tell": 2}}}}]}